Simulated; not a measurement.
{"formula": "Sr3Pd2O6", "space_group": "C2/c", "property": "spin–orbit splittings at the band edges", "method": {"name": "r²SCAN with spin–orbit coupling", "program": "dft", "known_error": "In our tests on 11 semiconductors with no atom heavier than tellurium, r²SCAN's split-off energies were typically 5% under the measured ones (in Carrier and Wei, arXiv:cond-mat/0403409), while its gaps are usually too narrow, and its spin splittings have had only one test against measurement (Sakano et al., arXiv:1205.3005)."}, "notes": ["The bands, and so the gap, were made self-consistent with spin–orbit coupling, with no atom moved.", "The crystal has an inversion, which with time reversal keeps every level twofold, so no band's spins are split.", "The remaining notes are on the crystal's structure and ground state.", "In our tests on compounds of Rh, Ir, Pd, Pt or Au with oxygen or a halogen, the gap in r²SCAN was typically 30 to 50% narrower than HSE06's, which may itself be too wide."], "values": {"r²SCAN_gap_without_the_coupling_eV": 1.8, "r²SCAN_gap_with_the_coupling_eV": 1.79, "valence_top_at": "Γ", "conduction_bottom_at": "Γ", "valence_spin_splitting_meV": 0, "valence_spin_splitting_coefficient_α_eV_Å": 0, "conduction_spin_splitting_meV": 0, "conduction_spin_splitting_coefficient_α_eV_Å": 0}, "structure": {"cell": {"a": 9.382, "b": 9.823, "c": 6.738, "beta": 90.57}, "sites": [["Sr", "4e", 0, 0.0964, 0.25], ["Sr", "8f", 0.1849, 0.4254, 0.3735], ["Pd", "4c", 0.25, 0.25, 0], ["Pd", "4e", 0, 0.6836, 0.25], ["O", "8f", 0.0555, 0.331, 0.0436], ["O", "8f", 0.1532, 0.07, 0.933], ["O", "8f", 0.2168, 0.3158, 0.7187]], "relaxed_in": "r²SCAN", "starting_structure": "a guess, made by putting other elements into another crystal's structure, and relaxing or resizing it with learned potentials"}, "ground_state": {"method": "r²SCAN", "program": "dft", "energy_above_hull_meV_per_atom": 0, "magnetic_order": "none"}, "notes_on_the_results": {"notes": ["Without the coupling, neither edge is a threefold level that lies clear of the other bands, so no split-off energy is given."]}, "run_times": {"this_property": ["r²SCAN+SOC single point with band energies (22 atoms, 32 k-points, with a search for the band edges over many further k-points): 26 s on 16 vCPUs (AMD EPYC)."]}}